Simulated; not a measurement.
{"formula": "C18H20CuN4O6", "space_group": "P-1", "property": "refractive index and optical absorption", "method": {"name": "r²SCAN+rVV10 by independent particles, moved to HSE06's gap, without excitons, local fields, phonons or spin–orbit coupling", "program": "dft", "known_error": "We have no test on magnets, and in our tests on 54 other crystals with direct gaps over 1.2 eV, it missed the refractive index measured below the gap by 3% on average."}, "notes": ["In a magnet one shift for all transitions is crude, and those within an ion's own shell, which colour many such crystals, are missing. Local fields would lower the index and the absorption most for light polarised perpendicular to its chains.", "The onsets share the error of HSE06's gap. In our tests on nine magnetic oxides of copper, HSE06's gap was always wider than the measured one, by 1.4 eV on average.", "Coordinates of k are in the reciprocal axes of the conventional cell.", "The remaining notes are on the crystal's structure and ground state.", "r²SCAN binds monovalent Cu in oxides too weakly against divalent Cu and the metal, by about 0.1 eV for each Cu atom in our test against measurement. So it makes Cu₂O unstable against CuO and Cu, though the real one is stable.", "Without a U, the gap in r²SCAN+rVV10 of a compound with moments on an open d shell can be several times too narrow.", "r²SCAN+rVV10 can choose the wrong magnetic order, or give one to a crystal that really has none."], "caution": "The crystal's structure or ground state is in some doubt; see the notes after the results.", "values": {"refractive_index_at_long_wavelengths": 1.74, "electronic_permittivity": 3.02, "refractive_index_at_589_nm": 1.78, "refractive_index_at_589_nm_by_polarisation": {"at 31° from b": 1.56, "at 32° from c": 1.76, "at 45° from a": 2.0}, "birefringence_at_long_wavelengths": 0.38, "birefringence_at_589_nm": 0.441, "abbe_number": 22, "onset_of_direct_absorption_at_1_per_μm_eV": 3.93, "onset_above_band_gap_eV": 0.13, "onset_of_direct_absorption_at_10_per_μm_eV": 4.65, "direct_absorption_at_589_nm_per_μm": 0, "efficiency_of_an_ideal_solar_cell_0.5_μm_thick_by_direct_absorption_percent": 0.1}, "structure": {"cell": {"a": 7.643, "b": 7.73, "c": 8.967, "alpha": 65.48, "beta": 71, "gamma": 79.57}, "sites": [["N", "2i", 0.1972, 0.1677, 0.9547], ["N", "2i", 0.2361, 0.4529, 0.3338], ["H", "2i", 0.0419, 0.2958, 0.4826], ["H", "2i", 0.1702, 0.3445, 0.7147], ["H", "2i", 0.1902, 0.8092, 0.564], ["H", "2i", 0.2182, 0.05, 0.4244], ["H", "2i", 0.2302, 0.6065, 0.0824], ["H", "2i", 0.2428, 0.0104, 0.1894], ["H", "2i", 0.4547, 0.5135, 0.6276], ["H", "2i", 0.4694, 0.8309, 0.8771], ["H", "2i", 0.4795, 0.7986, 0.6373], ["H", "2i", 0.48, 0.1447, 0.5808], ["Cu", "1a", 0, 0, 0], ["C", "2i", 0.1395, 0.9984, 0.6885], ["C", "2i", 0.2469, 0.9415, 0.5402], ["C", "2i", 0.2541, 0.3094, 0.8011], ["C", "2i", 0.2939, 0.1246, 0.0675], ["C", "2i", 0.3033, 0.5667, 0.1792], ["C", "2i", 0.4125, 0.4032, 0.7535], ["C", "2i", 0.4547, 0.9099, 0.5206], ["C", "2i", 0.4532, 0.2136, 0.0298], ["C", "2i", 0.4798, 0.6477, 0.1329], ["O", "2i", 0.0226, 0.1376, 0.6706], ["O", "2i", 0.0694, 0.3895, 0.3606], ["O", "2i", 0.1697, 0.8977, 0.8325]], "relaxed_in": "r²SCAN+rVV10", "starting_structure": "a measured one from the Crystallography Open Database"}, "ground_state": {"method": "r²SCAN+rVV10", "program": "dft", "energy_above_hull_meV_per_atom": 265, "magnetic_order": "ferromagnetic", "kind_of_order_is_decided_in_this_method": false}, "notes_on_the_results": {"notes": ["Every transition is moved up by 1.55 eV, which makes the least direct gap 3.84 eV, as in HSE06. The band gap in HSE06 is 3.80 eV, and without a phonon or the flip of a spin nothing is absorbed between the two.", "The transition across r²SCAN+rVV10's least direct gap, at the zone-boundary point k = (0.5, 0.5, 0.5), is forbidden or nearly so: its Kane energy 2|p|²/m is under 0.01 eV. The first transition at that point whose mean Kane energy is 1 eV or more lies 0.88 eV higher.", "Some polarisation reaches 1 per μm at 3.90 eV, and at 4.64 eV all of them do, a spread of 0.73 eV. The first polarisation lies at 43° from a and the last at 28° from b, 71° apart. In between, the strongest absorption falls back to 0.08 per μm, at 4.33 eV.", "Up to 11 eV, the mean ε₂, smoothed, has 7 peaks, of which the lowest in energy and the most prominent are 6.6 at 4.9 eV, 1.9 at 6.2 eV, 2.9 at 7.1 eV and 1.6 at 8.2 eV.", "The remaining notes are on the crystal's structure and ground state.", "Its volume ends 7% smaller and its cell's b ends 6% shorter than in the measured structure from which it began. The calculation leaves out thermal and zero-point expansion.", "The magnetic order is undecided, since the lowest states are too close to rank with confidence. The spins lie 7.6 Å or more apart and hardly couple, so they would be paramagnetic at all but the lowest temperatures.", "The gap depends on the order: in r²SCAN+rVV10 and on the same k-points, another state, with opposed spins and no net moment, has a gap that is 0.09 eV wider."]}, "run_times": {"this_property": ["HSE06 single point with band energies (49 atoms, 18 k-points, bands at 6 k-points, spin-polarised): 88 s on 16 vCPUs (AMD EPYC).", "r²SCAN+rVV10 single point with independent-particle optics, 2 runs (49 atoms, 96 k-points, spin-polarised): 1.8 min (1 k-point for the optics, 63 empty bands) and 32 min (114 empty bands) on 16 vCPUs (AMD EPYC).", "Together these used 9.3 vCPU-hours."]}}